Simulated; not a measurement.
{"fragment": "HCHO", "formula": "CH2O", "covered_by": "F*, 12 in the cell, or 11.9 a nm²", "face": "Rh(111)", "about": "Part of a network of reactions for the thermal atomic layer deposition of Rh on itself. The slab was cut from the crystal at rev-vdW-DF2's lattice (a = 3.811 Å), and is 6.6 Å thick, with its lowest 50% of atoms held. In rev-vdW-DF2's tests of this slab with Cl, CO and an adatom, a finer k-mesh than the energies' moved an energy of adsorption by up to 0.01 eV (0.6%), a wider cell (where the site was the same) by 0.04 eV (2.1%), and more held layers by 0.06 eV (3.0%), where the percentages are of those energies' mean size. The clean slab has no moment in rev-vdW-DF2, but r²SCAN+rVV10 has a magnetic state that is 3 meV an atom lower, which isn't used.", "method": "Plane-wave PAW DFT in our DFT code. rev-vdW-DF2 made the structures and vibrations, from starts that learned potentials proposed, and r²SCAN+rVV10, optB88-vdW and RPBE are single points on those structures. optB88-vdW is close kin to rev-vdW-DF2, so their agreement shows little. RPBE has no dispersion, so it binds large fragments too weakly, to the slab and to each other. A star marks what is adsorbed. Energies are electronic, with no zero-point energy unless they say so. PET-MAD ran with D3 dispersion. The slab is Rh64, with its lowest 32 atoms held, in a cell of 1.01 nm² by 25 Å, with a dipole correction. Its k-mesh is 2×2 shifted for structures and 3×3 shifted for energies, which are extrapolated from a Gaussian smearing of 0.2 eV. Each energy had a search for lower electronic states. rev-vdW-DF2's also tested for a magnet, and the other methods have spin only where it found one. In a bond or a structure the slab's atoms are marked (s) and the layer's (l), and z is from the slab's highest atom under the layer alone. Atoms count as bonded within 1.22 times the sum of their covalent radii plus 0.1 Å, and hollows of different stacking aren't told apart. Wavenumbers are with the slab held still, so by the reduced mass the stretch of a bond to one of its atoms is too low, by up to about half where that atom is much the lighter. The layer is held still too, so the stretch of a heavy atom's bond to one of its light atoms can be several times too low. The layer's copies are spectators, and whatever the equation names is added to them. Every structure has that same count, which stay whole on the slab but are arranged anew, and its energy is taken against the layer alone, as its own search arranged it, which needn't be the lowest way. What is added can squeeze the spectators into the rest of a small cell, which can cost more than on a wide face at this coverage. Only a metal atom that is added, bare or in a complex, may bond to spectators, and not if one of its ligands is their like. Any other bond to one counts as another species, and so as another step. Whether such a layer would form, or last at a process's temperature, isn't tested here.", "the_layer_alone_in_rev-vdW-DF2": {"copies_by_their_bonds": {"F to 2 Rh": 6, "F to 1 Rh": 4, "F to 3 Rh": 2}}, "known_errors": ["Against 9 binding energies of H, O and small molecules on Ru, Rh and Ir, derived from measurements, the mean absolute error was 0.33 eV (29% of the mean size) in rev-vdW-DF2, 0.49 (43%) in r²SCAN+rVV10, 0.33 (29%) in optB88-vdW and 0.29 (25%) in RPBE. In rev-vdW-DF2, all of them were too strong. RPBE's error is mostly that of NH₃ and two alkanes, which it binds too weakly or not at all. In rev-vdW-DF2, 7 differences between them of over 0.2 eV (0.61 on average) were 25% off, and 100% had the right sign. So rev-vdW-DF2 missed our pass mark (0.2 eV and 25%, with differences under 50% off and 85% right in sign). Trends between faces are barely tested. No measured case had a halogen, a precursor or a large ligand, or was on Mo or a compound.", "That check is of clean faces. Among spectators only two values were checked, water's binding among O on Ru and CO's barrier to burning among O on Rh (with 0.44 of a layer, against the measured 0.5), and the mean absolute error was 0.18 eV (20% of the mean size) in rev-vdW-DF2, 0.33 (37%) in r²SCAN+rVV10, 0.18 (21%) in optB88-vdW and 0.27 (30%) in RPBE. These are too few for a pass.", "A lower arrangement may exist. A fragment that is no step's reactant has seldom had such a start.", "Of 161 random states and tops on covered faces, a search twice as long from another seed found one lower by over 0.1 eV for 29 (18%), by 1.12 eV at most, and only a higher one for 25. It found one for 1 of the 2 that had none.", "In 14 random cases with no spin in the narrower cells, VASP's r²SCAN+rVV10 gave the saddles' heights over their two ends within 0.008 eV of this program's on average (1.0% of their mean size), and 0.04 eV at worst."], "search": "The learned potential PET-MAD relaxed 72 starts, and then 32 changes to the lowest. Some were set aside, as it bonded to a spectator (18 starts); a spectator rose out of contact with the slab (1 start). Another learned potential relaxed the lowest again. DFT relaxed 5 of the proposed structures.", "reaction": "HCHO(g) → HCHO*", "its_energy_eV": {"covered": {"rev-vdW-DF2": -1.22, "r²SCAN+rVV10": -1.43, "optB88-vdW": -1.28, "RPBE": -0.36, "range": "1.07 eV, 100% of their mean size (0.21 eV without RPBE)", "signs": "agree"}, "clean": {"rev-vdW-DF2": -1.13, "r²SCAN+rVV10": -1.4, "optB88-vdW": -1.11, "RPBE": -0.34}}, "rise_from_the_clean_face_eV": {"rev-vdW-DF2": -0.09, "r²SCAN+rVV10": -0.03, "optB88-vdW": -0.17, "RPBE": -0.02, "range": "0.15 eV, of values near zero (0.14 eV without RPBE)", "signs": "too near zero to tell"}, "in_rev-vdW-DF2": {"bonded": "O to 1 Rh", "bonded_on_the_clean_face": "C to 1 Rh; O to 2 Rh", "bonds_to_the_slab_Å": {"O4–Rh(s)": [2.07]}, "own_bonds_Å": {"C1–H2": 1.1, "C1–H3": 1.1, "C1–O4": 1.23}, "bader_charge_e": 0.24, "bader_charges_e": {"C1": 0.92, "H2": 0.21, "H3": 0.12, "O4": -1.01}, "work_function_eV": {"the_layer_alone": 8.14, "with_it": 7.05}, "wavenumbers_cm-1": "103 166 183 254 328 404 1132 1206 1443 1622 2897 3027", "to_the_nearest_spectators_Å": ["H2–F(l) 1.86", "O4–F(l) 2.72", "O4–F(l) 2.72"], "structure_Å": "C1 0.00 0.00 3.03; H2 -1.10 -0.04 2.93; H3 0.48 -0.01 4.02; O4 0.75 0.06 2.06; Rh(s) 0.36 0.03 0.03; F(l) -2.61 0.13 1.86; F(l) 2.96 1.56 1.51; F(l) 1.88 -2.41 1.85"}, "run_times": ["a search for a fragment's layers with the learned potential PET-MAD (88 atoms): 1,709 s on 16 vCPUs (AMD EPYC).", "anneals by molecular dynamics, and relaxations with a learned potential, and not DFT (76 atoms): 104 s on one shared H100.", "relaxations with a learned potential, and not DFT, 2 runs (76 to 80 atoms): 2 s each on one shared H100.", "rev-vdW-DF2 relaxation of a slab in our DFT code, 9 runs (76 to 80 atoms): 58 to 207 s each on 16 vCPUs (AMD EPYC, Intel Xeon).", "rev-vdW-DF2 single point on a slab in our DFT code, with a search for lower electronic states, 4 runs (76 to 80 atoms): 35 to 1,778 s each on 16 vCPUs (AMD EPYC, Intel Xeon).", "a search for a fragment's poses with the learned potential PET-MAD (68 atoms): 93 s on 16 vCPUs (AMD EPYC).", "a search for a fragment's poses among spectators with the learned potential PET-MAD (80 atoms): 485 s on 16 vCPUs (Intel Xeon).", "r²SCAN+rVV10 single point on a slab in our DFT code, with a search for lower electronic states, 2 runs (76 to 80 atoms): 178 to 227 s each on 16 vCPUs (AMD EPYC).", "optB88-vdW single point on a slab in our DFT code, with a search for lower electronic states, 2 runs (76 to 80 atoms): 57 to 69 s each on 16 vCPUs (AMD EPYC).", "RPBE single point on a slab in our DFT code, with a search for lower electronic states, 2 runs (76 to 80 atoms): 43 to 47 s each on 16 vCPUs (AMD EPYC).", "rev-vdW-DF2 force constants of an adsorbate by finite differences in our DFT code (80 atoms): 1,115 s on 16 vCPUs (Intel Xeon)."]}